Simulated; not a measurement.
{"formula": "Hf8Zn2C3N3", "space_group": "P-3m1", "property": "plasma frequency and Fermi velocity", "method": {"name": "r²SCAN", "program": "The DFT code and BoltzTraP2 26.3.1", "known_error": "In our tests on 28 metals, its plasma frequencies missed the measured ones by 13% in the median and were mostly too high, most of all in the magnets Fe and FeSn, at 1.7 and 2.6 times the measured."}, "notes": ["BoltzTraP2 interpolated the bands from 305 irreducible k-points. The sums over the Fermi surface are at 300 K, without spin–orbit coupling. The plasma frequency is Drude's, unscreened. All electrons are taken to have one mean free path λ, which isn't calculated. Correlations that make electrons heavier are left out."], "values": {"plasma_frequency_eV": 3.18, "rms_fermi_velocity_1e5_m_per_s": 4.28, "resistivity_times_mean_free_path_1e-16_ohm_m2": 22.8, "lowest_plasma_frequency_eV": 1.09, "highest_plasma_frequency_eV": 3.82, "resistivity_times_mean_free_path_along_best_axis_1e-16_ohm_m2": 16.0, "resistivity_times_mean_free_path_along_worst_axis_1e-16_ohm_m2": 155}, "structure": {"cell": {"a": 3.251, "c": 24.439}, "sites": [["Hf", "2c", 0, 0, 0.1603], ["Hf", "2c", 0, 0, 0.3434], ["Hf", "2d", "1/3", "2/3", 0.0533], ["Hf", "2d", "1/3", "2/3", 0.4454], ["Zn", "2d", "1/3", "2/3", 0.2532], ["C", "1a", 0, 0, 0], ["C", "2d", "1/3", "2/3", 0.8875], ["N", "1b", 0, 0, 0.5], ["N", "2d", "1/3", "2/3", 0.6053]], "relaxed_in": "r²SCAN", "starting_structure": "a calculated one from the Open Quantum Materials Database"}, "ground_state": {"method": "r²SCAN", "program": "dft", "energy_above_hull_meV_per_atom": 91, "magnetic_order": "none"}, "notes_on_the_results": {"notes": ["The plasma frequency is 3.82 eV in the ab plane and 1.09 along c, with a root mean square of 3.18. On their own k-mesh, these sums have 0.30 states per eV and atom at the Fermi level.", "The resistivity times λ is 16.0 × 10⁻¹⁶ Ω m² in the ab plane and 155 along c, with a harmonic mean of 22.8."]}, "run_times": {"this_property": ["r²SCAN single point with band energies, 5 runs (16 atoms, 288 k-points): from 17 s (bands at 48 k-points) to 60 s (bands at 320 k-points) on 16 vCPUs (Intel Xeon), summing to 3.4 min.", "BoltzTraP2, band interpolation and Boltzmann transport, 3 runs (16 atoms, 6 bands): from 3 s (48 irreducible k-points) to 5 s (305 irreducible k-points) on 4 vCPUs (AMD EPYC), summing to 11 s.", "Together these used 56 vCPU-minutes."]}}